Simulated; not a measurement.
{"step": "HCOOH* → COOH* + H*", "covered_by": "Cl*, 8 in the cell, or 7.2 a nm²", "face": "Mo(321)", "about": "Part of a network of reactions for the thermal atomic layer deposition of Mo on itself. The slab was cut from the crystal at rev-vdW-DF2's lattice (a = 3.149 Å), and is 8.2 Å thick, with its lowest 45% of atoms held. It has narrow (110) terraces, between close-packed steps. In rev-vdW-DF2's tests of this slab with Cl, CO and an adatom, a finer k-mesh than the energies' moved an energy of adsorption by up to 0.02 eV (0.9%), a wider cell (where the site was the same) by 0.010 eV (0.5%), and more held layers by 0.007 eV (0.4%), where the percentages are of those energies' mean size.", "method": "Plane-wave PAW DFT in our DFT code. rev-vdW-DF2 made the structures and vibrations, from starts that learned potentials proposed, and r²SCAN+rVV10, optB88-vdW and RPBE are single points on those structures. optB88-vdW is close kin to rev-vdW-DF2, so their agreement shows little. RPBE has no dispersion, so it binds large fragments too weakly, to the slab and to each other. A star marks what is adsorbed. Energies are electronic, with no zero-point energy unless they say so. PET-MAD ran with D3 dispersion. The slab is Mo66, with its lowest 30 atoms held, in a cell of 1.11 nm² by 25 Å, with a dipole correction. Its k-mesh is 2×2 shifted for structures and 3×3 for energies, which are extrapolated from a Gaussian smearing of 0.2 eV. Each energy had a search for lower electronic states. rev-vdW-DF2's also tested for a magnet, and the other methods have spin only where it found one. In a bond or a structure the slab's atoms are marked (s) and the layer's (l), and z is from the slab's highest atom under the layer alone. Atoms count as bonded within 1.22 times the sum of their covalent radii plus 0.1 Å, and hollows of different stacking aren't told apart. Wavenumbers are with the slab held still, so by the reduced mass the stretch of a bond to one of its atoms is too low, by up to about half where that atom is much the lighter. The layer is held still too, so the stretch of a heavy atom's bond to one of its light atoms can be several times too low. The layer's copies are spectators, and whatever the equation names is added to them. Every structure has that same count, which stay whole on the slab but are arranged anew, and its energy is taken against the layer alone, as its own search arranged it, which needn't be the lowest way. What is added can squeeze the spectators into the rest of a small cell, which can cost more than on a wide face at this coverage. Only a metal atom that is added, bare or in a complex, may bond to spectators, and not if one of its ligands is their like. Any other bond to one counts as another species, and so as another step. Whether such a layer would form, or last at a process's temperature, isn't tested here. Each reactant and product is at its lowest found, in a cell of its own with the whole layer.", "the_layer_alone_in_rev-vdW-DF2": {"copies_by_their_bonds": {"Cl to 2 Mo": 5, "Cl to 3 Mo": 3}}, "search": "The learned potential PET-MAD began 18 scans and 40 guesses with the bonds half made, tried tops in 64 further arrangements of the spectators, and refined the lowest. DFT tried 3 of its lowest paths, and a lower one may exist. Moves between sites, of the spectators too, are taken to be faster than the step.", "known_errors": ["Against 15 barriers of small molecules on Ru, Rh, Ir and NiAl, derived from measurements (three are those of functionals that match molecular beams, one of them RPBE), the mean absolute error was 0.41 eV (46% of the mean size) in rev-vdW-DF2, 0.50 (55%) in r²SCAN+rVV10, 0.35 (39%) in optB88-vdW and 0.16 (18%) in RPBE. On average rev-vdW-DF2 put the 7 from the gas 0.56 eV (77%) too low, the 5 splittings on the surface 0.29 eV (31%) too low and the 3 recombinations 0.28 eV (22%) too high. In rev-vdW-DF2, 29 differences between them of over 0.2 eV (0.87 on average) were 58% off, and 86% had the right sign. So rev-vdW-DF2 missed our pass mark (0.2 eV and 25%, with differences under 50% off and 85% right in sign). RPBE met it. Trends between faces are barely tested. No measured case had a halogen, a precursor or a large ligand, or was on Mo or a silicide.", "That check is of clean faces. Among spectators only two values were checked, water's binding among O on Ru and CO's barrier to burning among O on Rh (with 0.44 of a layer, against the measured 0.5), and the mean absolute error was 0.18 eV (20% of the mean size) in rev-vdW-DF2, 0.33 (37%) in r²SCAN+rVV10, 0.18 (21%) in optB88-vdW and 0.27 (30%) in RPBE. These are too few for a pass.", "A lower arrangement may exist. A fragment that is no step's reactant has seldom had such a start.", "Of 161 random states and tops on covered faces, a search twice as long from another seed found one lower by over 0.1 eV for 29 (18%), by 1.12 eV at most, and only a higher one for 25. It found one for 1 of the 2 that had none.", "In 14 random cases with no spin in the narrower cells, VASP's r²SCAN+rVV10 gave the saddles' heights over their two ends within 0.008 eV of this program's on average (1.0% of their mean size), and 0.04 eV at worst."], "outcome": "The top is a saddle that was converged on DFT's forces, with a negative curvature along its mode. DFT relaxations from its two sides gave the structures before and after it. Those could stop at 0.05 eV/Å, so either may be a shelf and no true minimum.", "top_above_the_reactants_eV": {"covered": {"rev-vdW-DF2": 0.57, "r²SCAN+rVV10": 0.69, "optB88-vdW": 0.62, "RPBE": 0.32, "range": "0.37 eV, 67% of their mean size (0.12 eV without RPBE)"}, "clean": {"rev-vdW-DF2": 0.31, "r²SCAN+rVV10": 0.3, "optB88-vdW": 0.37, "RPBE": 0.45}}, "top_above_the_free_molecule_eV": {"covered": {"rev-vdW-DF2": -0.48, "r²SCAN+rVV10": -0.7, "optB88-vdW": -0.39, "RPBE": 0.67, "range": "1.37 eV, 245% of their mean size (0.31 eV without RPBE)", "signs": "differ, but only by RPBE's"}, "clean": {"rev-vdW-DF2": -1.45, "r²SCAN+rVV10": -1.75, "optB88-vdW": -1.39, "RPBE": -0.62}}, "top_above_the_products_eV": {"covered": {"rev-vdW-DF2": 1.13, "r²SCAN+rVV10": 1.24, "optB88-vdW": 1.11, "RPBE": 1.0, "range": "0.24 eV, 21% of their mean size (0.13 eV without RPBE)"}, "clean": {"rev-vdW-DF2": 0.91, "r²SCAN+rVV10": 0.98, "optB88-vdW": 0.95, "RPBE": 0.98}}, "reaction_energy_eV": {"covered": {"rev-vdW-DF2": -0.56, "r²SCAN+rVV10": -0.56, "optB88-vdW": -0.49, "RPBE": -0.68, "range": "0.19 eV, 33% of their mean size (0.07 eV without RPBE)", "signs": "agree"}, "clean": {"rev-vdW-DF2": -0.6, "r²SCAN+rVV10": -0.69, "optB88-vdW": -0.58, "RPBE": -0.54}}, "rise_of_the_top_from_the_clean_face_eV": {"rev-vdW-DF2": 0.98, "r²SCAN+rVV10": 1.05, "optB88-vdW": 1.01, "RPBE": 1.28, "range": "0.30 eV, 28% of their mean size (0.07 eV without RPBE)", "signs": "agree"}, "rates": {"about": "By transition-state theory, at kT/h over the highest in free energy of the top and the two sides, with no tunnelling, diffusion or count of equivalent paths. Where two fragments meet, a constant is per site, and is to be multiplied by both coverages. The adsorbate's atoms vibrate harmonically on a rigid slab, with imaginary modes and those under 50 cm⁻¹ raised to that, which understates the entropy of what is loosely bound. They leave out the layer's own vibrations and the entropy of its arrangements.", "°C": [200, 300, 400], "forward": {"rev-vdW-DF2_zero_point_change_to_the_top_eV": -0.07, "rev-vdW-DF2_prefactor_over_the_top_at_300_°C_per_s": "4.5e+12", "log10_rate_constant_per_s": {"rev-vdW-DF2": [7.4, 8.3, 9.0], "r²SCAN+rVV10": [6.1, 7.3, 8.1], "optB88-vdW": [6.8, 7.8, 8.5], "RPBE": [10.0, 10.5, 10.8], "range": [3.9, 3.2, 2.7], "range_without_RPBE": [1.3, 1.0, 0.9]}}, "backward": {"rev-vdW-DF2_zero_point_change_to_the_top_eV": 0.01, "rev-vdW-DF2_prefactor_over_the_top_at_300_°C_per_s": "2.8e+12", "log10_rate_constant_per_s": {"rev-vdW-DF2": [0.3, 2.4, 3.9], "r²SCAN+rVV10": [-0.9, 1.5, 3.1], "optB88-vdW": [0.5, 2.6, 4.1], "RPBE": [1.7, 3.6, 4.9], "range": [2.6, 2.1, 1.8], "range_without_RPBE": [1.4, 1.1, 1.0]}}, "from_the_gas": {"about": "Of an ideal gas that is trapped at every collision, and then either leaves or takes this step, on 15 sites a nm². It assumes a free way to where the path begins, which may be a ready hole in the layer, so the real chance may be orders of magnitude lower.", "collisions_per_site_and_s_at_10_Pa": [12000.0, 11000.0, 10000.0], "log10_chance_per_collision_if_the_way_in_is_free": {"rev-vdW-DF2": [-0.2, -0.8, -1.4], "r²SCAN+rVV10": [0.0, 0.0, -0.2], "optB88-vdW": [-0.8, -1.6, -2.1], "RPBE": [-12.0, -10.8, -9.9], "range": [12.0, 10.8, 9.7], "range_without_RPBE": [0.8, 1.6, 1.9]}}}, "in_rev-vdW-DF2": {"apart": {"HCOOH*": "O to 3 Mo; C to 3 Mo; O to 1 Mo", "H*": "H to 3 Mo", "COOH*": "O to 2 Mo; C to 2 Mo"}, "along_the_path": {"before": {"eV_against_the_top_on_the_structures_mesh": -0.01, "parting_C2–H3_Å": 1.18, "bonded": "O to 2 Mo; C to 2 Mo; H to 1 Mo"}, "top": {"eV_against_the_top_on_the_structures_mesh": 0.0, "parting_C2–H3_Å": 1.29, "bonded": "O to 2 Mo; C to 2 Mo; H to 1 Mo"}, "after": {"eV_against_the_top_on_the_structures_mesh": -0.76, "parting_C2–H3_Å": 2.55, "bonded": "O to 2 Mo; C to 2 Mo; H to 3 Mo"}}, "at_the_top": {"bonds_to_the_slab_Å": {"O1–Mo(s)": [2.16, 2.16], "C2–Mo(s)": [2.25, 2.44], "H3–Mo(s)": [1.92]}, "own_bonds_Å": {"O1–C2": 1.35, "C2–H3": 1.29, "C2–O4": 1.34, "O4–H5": 0.99}, "bader_charge_e": -0.71, "bader_charges_e": {"O1": -1.08, "C2": 0.92, "H3": -0.06, "O4": -1.07, "H5": 0.58}, "work_function_eV": {"the_layer_alone": 5.08, "with_it": 5.15}, "wavenumbers_cm-1": "80i 189 238 301 366 465 569 621 825 961 1103 1197 1300 1503 3392", "to_the_nearest_spectators_Å": ["H5–Cl(l) 2.12", "O1–Cl(l) 2.87", "O1–Cl(l) 3.07"], "structure_Å": "O1 0.00 0.00 1.50; C2 -1.19 -0.57 1.26; H3 -1.04 -1.75 0.76; O4 -1.94 -0.61 2.38; H5 -2.84 -0.93 2.14; Mo(s) -0.57 1.38 -0.06; Mo(s) 1.42 -0.54 -0.03; Mo(s) -1.50 -0.97 -0.93; Cl(l) -4.49 -0.71 0.82; Cl(l) 2.55 -1.21 2.00; Cl(l) -0.96 2.90 1.79"}}, "notes": ["In RPBE the reactant lies above the free molecule at this structure, so barriers and rates from that state mean little there."], "doubts": ["The barrier to getting through the layer from the gas has no estimate here, and may be what limits this step."], "run_times": ["a search for a fragment's layers with the learned potential PET-MAD (84 atoms): 1,745 s on 16 vCPUs (AMD EPYC).", "anneals by molecular dynamics, and relaxations with a learned potential, and not DFT (74 atoms): 164 s on one shared H100.", "relaxations with a learned potential, and not DFT (74 atoms): 1 s on one shared H100.", "rev-vdW-DF2 relaxation of a slab in our DFT code, 4 runs (74 atoms): 88 to 108 s each on 16 vCPUs (AMD EPYC).", "rev-vdW-DF2 single point on a slab in our DFT code, with a search for lower electronic states, 3 runs (74 to 79 atoms): 23 to 766 s each on 16 vCPUs (AMD EPYC, Intel Xeon).", "a search for a fragment's poses with the learned potential PET-MAD (71 atoms): 361 s on 16 vCPUs (Intel Xeon).", "a search for a step's saddles with the learned potential PET-MAD, 2 runs (71 to 79 atoms): 384 to 1,096 s each on 16 vCPUs (AMD EPYC, Intel Xeon).", "a search for a fragment's poses among spectators with the learned potential PET-MAD (79 atoms): 472 s on 16 vCPUs (AMD EPYC).", "rev-vdW-DF2 search for a saddle and its ends in our DFT code, with the learned potential PET-MAD choosing the steps (79 atoms): 1,632 s on 16 vCPUs (Intel Xeon).", "r²SCAN+rVV10 single point on a slab in our DFT code, with a search for lower electronic states, 2 runs (74 to 79 atoms): 201 to 222 s each on 16 vCPUs (AMD EPYC, Intel Xeon).", "optB88-vdW single point on a slab in our DFT code, with a search for lower electronic states, 2 runs (74 to 79 atoms): 78 s each on 16 vCPUs (AMD EPYC).", "RPBE single point on a slab in our DFT code, with a search for lower electronic states, 2 runs (74 to 79 atoms): 65 to 70 s each on 16 vCPUs (AMD EPYC, Intel Xeon).", "rev-vdW-DF2 force constants of an adsorbate by finite differences in our DFT code (79 atoms): 707 s on 16 vCPUs (Intel Xeon)."]}